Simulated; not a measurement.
{"formula": "Mg2Pt3Ge", "space_group": "P6_3/mmc", "property": "band gap", "method": {"name": "HSE06, without phonons or spin–orbit coupling", "program": "dft", "known_error": "In our tests HSE06 closed several narrow gaps, of up to 0.3 eV, and an optical one of 0.75 eV. A zero can also be false where the real crystal has a lower symmetry."}, "values": {"band_gap_eV": 0.0, "band_gap_with_spin_orbit_eV": null}, "structure": {"cell": {"a": 5.422, "c": 7.79}, "sites": [["Mg", "4f", "1/3", "2/3", 0.0643], ["Pt", "6h", 0.8287, 0.6574, 0.25], ["Ge", "2a", 0, 0, 0]], "relaxed_in": "r²SCAN", "starting_structure": "a calculated one from the Alexandria database"}, "ground_state": {"method": "r²SCAN", "program": "dft", "energy_above_hull_meV_per_atom": 36, "band_gap_eV": 0.0, "band_gap_with_spin_orbit_eV": 0.0, "magnetic_order": "none"}, "notes_on_the_results": {"notes": ["HSE06 with spin–orbit coupling wasn't run, since so plain a metal would have no gap with it either."]}, "run_times": {"this_property": ["HSE06 single point with band energies (12 atoms, 100 k-points, bands at 10 k-points): 55 s on 16 vCPUs (AMD EPYC)."]}}